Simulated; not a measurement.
{"formula": "ZrMn2C2", "space_group": "P-3m1", "property": "altermagnetism and spin splitting", "method": {"name": "r²SCAN", "program": "dft", "known_error": "Its classing of a given order agreed with a second analysis for all 137 antiferromagnets in our tests, so it is as sure as the calculated order and structure."}, "notes": ["The remaining notes are on the crystal's structure and ground state.", "r²SCAN can give a metal moments that are too large, or that the real one lacks, and can choose the wrong order."], "structure": {"cell": {"a": 3.306, "c": 5.747}, "sites": [["Zr", "1a", 0, 0, 0], ["Mn", "2d", "1/3", "2/3", 0.3664], ["C", "2d", "1/3", "2/3", 0.7324]], "relaxed_in": "r²SCAN", "starting_structure": "a calculated one, made by putting other elements into a structure from the Materials Project or the Crystallography Open Database and relaxing it with the learned potential PET-OMat"}, "values": {"is_altermagnet": false, "largest_spin_moment_within_a_sphere_μB": 1.83}, "ground_state": {"method": "r²SCAN", "program": "dft", "energy_above_hull_meV_per_atom": 80, "magnetic_order": "antiferromagnetic"}, "notes_on_the_results": {"notes": ["In the calculated order, spins are parallel out to 4.11 Å, and opposed in all of the Mn–Mn pairs at 4.62 Å and in none at 5.28 Å. The real crystal's pattern can be another.", "It isn't an altermagnet, since a translation takes one spin's atoms to the other's, which makes the two spins' bands the same at every k-point. None of the orders that were searched is one."]}}